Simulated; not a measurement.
{"formula": "RbNaZnTe2", "space_group": "C2/c", "property": "refractive index and optical absorption", "method": {"name": "r²SCAN+rVV10 by independent particles, moved to HSE06's gap, without excitons, local fields, phonons or spin–orbit coupling", "program": "dft", "known_error": "In our tests on 54 crystals with direct gaps over 1.2 eV, it missed the refractive index measured below the gap by 3% on average, while Abbe numbers were about a quarter too high, and absorption near the edge was often only half the measured."}, "notes": ["If p, d or f levels of Te form a band edge, spin–orbit coupling mixes them, which can shrink the spread between polarisations.", "The onsets share the error of HSE06's gap. In our tests on 150 semiconductors to which it gave 1 to 4 eV, HSE06 missed the measured gap by 0.3 eV on average, and was up to about 1 eV too narrow in ionic ones.", "The remaining notes are on the crystal's structure and ground state.", "The gap in r²SCAN+rVV10 is typically 20 to 30% too narrow, by our tests.", "With spin–orbit coupling a gap in r²SCAN+rVV10 is usually too narrow, so it needn't be nearer the real one than the gap without."], "caution": "Some of these results are doubtful; see the notes after them.", "structure": {"cell": {"a": 9.36, "b": 12.425, "c": 7.304, "beta": 125.35}, "sites": [["Rb", "4e", 0, 0.126, 0.25], ["Na", "4e", 0, 0.7616, 0.25], ["Zn", "4e", 0, 0.4986, 0.25], ["Te", "8f", 0.1884, 0.3914, 0.1446]], "relaxed_in": "r²SCAN+rVV10", "starting_structure": "a calculated one, made by putting other elements into a structure from the Materials Project or the Crystallography Open Database and relaxing it with the learned potential PET-OMat"}, "values": {"refractive_index_at_long_wavelengths": 2.24, "electronic_permittivity": 5.04, "refractive_index_at_589_nm": 2.42, "refractive_index_at_589_nm_by_polarisation": {"along b": 2.38, "nearly perpendicular to the bc plane": 2.39, "at 3° from c": 2.5}, "birefringence_at_long_wavelengths": 0.114, "birefringence_at_589_nm": 0.117, "abbe_number": null, "onset_of_direct_absorption_at_1_per_μm_eV": 2.79, "onset_above_band_gap_eV": 0.07, "onset_of_direct_absorption_at_10_per_μm_eV": 3.34, "direct_absorption_at_589_nm_per_μm": 0, "efficiency_of_an_ideal_solar_cell_0.5_μm_thick_by_direct_absorption_percent": 7.0}, "ground_state": {"method": "r²SCAN+rVV10", "program": "dft", "energy_above_hull_meV_per_atom": 35, "magnetic_order": "none"}, "notes_on_the_results": {"notes": ["Every transition is moved up by 0.36 eV, which makes the least direct gap 2.72 eV, as in HSE06. That is also its band gap.", "The transition across r²SCAN+rVV10's least direct gap, at Γ, is allowed: its Kane energy 2|p|²/m is 2.69 eV, as a mean over polarisations. Another strong transition lies only 0.04 eV higher, and isn't counted.", "Some polarisation reaches 1 per μm at 2.74 eV, and at 3.14 eV all of them do, a spread of 0.40 eV. The first polarisation lies along b and the last at 16° from c, 90° apart.", "Up to 10 eV, the mean ε₂, smoothed by 0.1 eV, has a peak of 9.6 at 5.1 eV.", "The mean index rises by 0.1726 from 656 to 486 nm, for an Abbe number of 8.2, which doesn't count, since the crystal absorbs at or near those wavelengths.", "Sunlight (AM1.5G) offers 3.8 mA/cm² above the band gap of 2.72 eV, of which a film 500 nm thick on a mirror, with no reflection at its front, absorbs 3.1. With only the radiative loss of a perfect absorber with that gap, a film's efficiency would be 7.0%.", "Spin–orbit coupling, which is left out, narrows the least direct gap by 0.23 eV, and may move the onsets by as much."]}, "run_times": {"this_property": ["HSE06 single point with band energies (10 atoms, 36 k-points, bands at 7 k-points): 29 s on 16 vCPUs (Intel Xeon).", "r²SCAN+rVV10 single point with independent-particle optics (10 atoms, 60 k-points, 122 bands, k·p interpolation between the k-points): 70 s on 4 vCPUs (Intel Xeon).", "r²SCAN+rVV10 single point with independent-particle optics (10 atoms, 60 k-points, 1 k-point for the optics, 21 empty bands): 36 s on 4 vCPUs (Intel Xeon).", "Together these used 15 vCPU-minutes."]}}